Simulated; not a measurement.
{"formula": "GeO2", "space_group": "Ama2", "property": "lattice thermal conductivity", "of": {"temperature_K": 600}, "method": {"name": "the phonons' Boltzmann equation with three-phonon, four-phonon and isotope scattering, and wave-like tunnelling between branches, on forces from r²SCAN", "program": "The DFT code, and phono3py 4.13, with our own scripts for the force constants, the four-phonon rates and the isotopes' scattering", "known_error": "In our test of r²SCAN near 300 K on 44 crystals that are bonded in three dimensions, it lay typically 13% above single crystals' measured values and 50% above polycrystals', and one in ten was off by a factor of 2. Our first tests had four-phonon rates from the quartic constants alone. With this record's method, on r²SCAN's or r²SCAN+rVV10's forces from the DFT code, 68 crystals' conductivities near 300 K lay a median of 12% above their measured values, and missed them by a factor of 1.3 on average. Most of those have no molecular ion."}, "notes": ["The conductivity is a mean over directions, for the perfect lattice as it is at 0 K, whether or not that survives to this temperature.", "The force constants were fitted to the forces in 118 randomly displaced supercells, with Born charges found by perturbation theory with r²SCAN.", "The strongest bonds set the cubic forces' share, which says little of a loosely held atom.", "The carriers' medians are weighted by the heat that each mode carries, and that of the free path needn't be the product of the other two. These medians follow whichever modes still carry the heat, so more scattering can raise them.", "Branches are counted from the lowest at each wavevector.", "The phonons' mesh has 770 wavevectors, and a listed mode's share of the heat is that of all its equivalent wavevectors together. The modes nearest Γ also stand for the longer waves that the mesh misses, so their shares, and those of the lowest frequencies, depend on the mesh. The four-phonon rates are sampled at random, so the lifetime and share of a mode that is scattered mostly that way can be far off.", "Tunnelling between branches is in the conductivity, and is left out of the shares of the heat and of the medians.", "An element's sites are numbered in the order in which the structure lists them.", "Wavevectors q are in the reciprocal axes of the conventional cell. After ≡ comes the shortest equivalent one.", "The remaining notes are on the crystal's structure and ground state.", "The gap in r²SCAN is typically 20 to 30% too narrow, by our tests."], "values": {"conductivity_W_per_m_K": 3.8, "conductivity_by_axis_W_per_m_K": {"a": 3.2, "b": 2.7, "c": 5.4}, "isotopically_pure_conductivity_W_per_m_K": 3.8, "conductivity_in_100_nm_grains_W_per_m_K": 3.2, "conductivity_by_axis_within_one_100_nm_grain_W_per_m_K": {"a": 2.7, "b": 2.3, "c": 4.5}, "frequency_below_which_heat_is_carried_in_100_nm_grains_cm-1": {"50%": 70, "90%": 207}, "percent_of_heat_by_the_lowest_three_branches_in_100_nm_grains": 46, "lattice_thermal_diffusivity_mm2_per_s": 1.7, "isochoric_heat_capacity_MJ_per_m3_K": 2.26, "heat_carriers": {"median_free_path_nm": null, "median_speed_km_per_s": 2.6, "median_lifetime_ps": null, "percent_of_heat_capacity_that_carries_half_the_heat": null}, "frequency_below_which_heat_is_carried_cm-1": {"50%": 63, "90%": 187}, "percent_of_heat_by_frequency_cm-1": {"0 to 25": 12, "25 to 50": 27, "50 to 75": 21, "75 to 100": 13, "100 to 125": 8, "125 to 150": 5, "150 to 175": 3, "175 to 200": 2, "200 to 225": 2, "225 to 250": 3, "over 250": 4}, "percent_of_heat_by_branch": {"1": 13, "2": 20, "3": 18, "4": 17, "5": 12, "6": 5, "7 to 36": 15}, "modes_that_carry_the_most_heat": [{"branch": 3, "at": "q = (0, 0, 1/11)", "equivalent_wavevectors": 2, "frequency_cm-1": 23, "speed_km_per_s": 3.8, "lifetime_ps": null, "percent_of_heat": null}, {"branch": 4, "at": "q = (1/7, 1/5, 0)", "equivalent_wavevectors": 4, "frequency_cm-1": 39, "speed_km_per_s": 4.2, "lifetime_ps": null, "percent_of_heat": null}, {"branch": 2, "at": "q = (1/7, 0, 1/11)", "equivalent_wavevectors": 4, "frequency_cm-1": 23, "speed_km_per_s": 2.8, "lifetime_ps": null, "percent_of_heat": null}, {"branch": 4, "at": "q = (1/7, 1/5, 1/11)", "equivalent_wavevectors": 8, "frequency_cm-1": 43, "speed_km_per_s": 3.7, "lifetime_ps": null, "percent_of_heat": null}, {"branch": 4, "at": "q = (0, 1/5, 0)", "equivalent_wavevectors": 2, "frequency_cm-1": 29, "speed_km_per_s": 3.7, "lifetime_ps": null, "percent_of_heat": null}, {"branch": 2, "at": "q = (1/7, 1/5, 1/11)", "equivalent_wavevectors": 8, "frequency_cm-1": 29, "speed_km_per_s": 2.5, "lifetime_ps": null, "percent_of_heat": null}, {"branch": 2, "at": "q = (1/7, 0, 0)", "equivalent_wavevectors": 2, "frequency_cm-1": 15, "speed_km_per_s": 2.5, "lifetime_ps": null, "percent_of_heat": null}, {"branch": 2, "at": "q = (0, 1/5, 1/11)", "equivalent_wavevectors": 4, "frequency_cm-1": 21, "speed_km_per_s": 2.2, "lifetime_ps": null, "percent_of_heat": null}], "heat_capacity_weighted_anharmonic_linewidth_percent_of_frequency": 3.5, "cubic_forces_at_classical_thermal_displacements_percent_of_harmonic": 21, "four_phonon_percent_of_heat_carrying_phonons_scattering": 17, "tunnelling_percent_of_conductivity": 11}, "structure": {"cell": {"a": 8.597, "b": 8.957, "c": 5.077}, "sites": [["Ge", "8c", 0.0637, 0.1642, 0], ["O", "4a", 0, 0, 0.1516], ["O", "4b", 0.25, 0.1524, 0.8664], ["O", "8c", 0.0639, 0.3032, 0.2396]], "relaxed_in": "r²SCAN", "starting_structure": "a calculated one from the Alexandria database"}, "ground_state": {"method": "r²SCAN", "program": "dft", "energy_above_hull_meV_per_atom": 80, "magnetic_order": "none"}, "notes_on_the_results": {"notes": ["The isotopes' scattering is by Tamura's formula, with each atom's density of modes from our own sum over 27,777 wavevectors, in place of phono3py's widths.", "The four-phonon rates are our own sum of the golden rule. Beside the quartic constants, their amplitude has the cubic ones in second order, which cancel much of the quartic term where stiff bonds swing.", "Resonances, which the three-phonon rates already count, are subtracted from the four-phonon ones, and a rate that then falls below zero is set to zero.", "In a piezoelectric crystal single modes' lifetimes are sensitive to the dynamical quadrupoles, which are left out. So the listed modes have no lifetimes or shares of the heat, and only the speed is given for the carriers.", "The conductivity would be 21% higher without four-phonon scattering, and 1% lower in the relaxation-time approximation.", "Our own correction for the longest sound waves, which phono3py's mesh samples poorly, gives 6% of the conductivity.", "The grains' walls are taken to scatter every phonon. The conductivity in grains includes 0.41 W/(m K) of tunnelling, which was calculated again with the walls' scattering added to the modes' widths. The values by axis within one grain include tunnelling.", "Tunnelling isn't calculated again for the mean values without four-phonon scattering and with one isotope of each element, but is held at 0.40 W/(m K).", "By the fitted force constants, the lowest optical mode at Γ is 27 cm⁻¹, moving the atoms mostly along c, with 54% of its kinetic energy on Ge and 46% on O (39% on O3); and the lowest mode of the waves that double the cell, at the zone-boundary point q = (0, 0, 1) ≡ (0, 1, 0), is 26 cm⁻¹, with 59% of its kinetic energy on O (55% on O3) and 41% on Ge. Under 40 cm⁻¹ the fit can be off by tens of cm⁻¹, and can hide a weak instability. A mode can be low because its atoms are heavy, so these shares needn't show which atom is held most loosely.", "A separate calculation of its harmonic spectrum, by frozen waves, found no imaginary mode at its own wavevectors.", "The remaining notes are on the crystal's structure and ground state.", "The crystal lies 80 meV per atom above another structure of this formula, one from the Materials Project in space group P4_2/mnm."]}, "run_times": {"this_property": ["Drawing of randomly displaced supercells: 1 s on 4 vCPUs (AMD EPYC).", "r²SCAN single point, 72 runs: from 9 s (36 atoms, 6 k-points) to 23 s (60 atoms, 4 k-points) on 4 vCPUs (AMD EPYC), summing to 21 min.", "r²SCAN single point, 50 runs: from 6 s to 13 s (both of those: 48 atoms, 2×2×2 k-mesh) on 16 vCPUs, summing to 7.8 min.", "r²SCAN DFPT permittivity and Born charges with their ground state (12 atoms, 48 k-points, further k-points of its own for the field's response): 10 s on 16 vCPUs (AMD EPYC).", "phono3py and our own script, phonon Boltzmann transport with three-phonon scattering and randomly sampled four-phonon processes, after a fit of force constants to given forces (12 atoms, 770 three-phonon q-points): 8.3 min on 16 vCPUs (Intel Xeon).", "Together these used 5.8 vCPU-hours."]}}